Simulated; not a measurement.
{"formula": "Nb12Zn3Al", "space_group": "Pmmm", "property": "electric field gradients and quadrupole couplings", "method": {"name": "r²SCAN", "program": "dft", "known_error": "In our tests on 74 crystals, 83 quadrupole couplings of various elements lay typically 10% from the measured ones, and within 25% four times in five, though small ones can be far off."}, "notes": ["The gradients are for atoms at rest. Vzz is the tensor's principal value of largest size. A coupling is the size of eQVzz/h, for the isotope's tabulated quadrupole moment Q (Stone, IAEA, INDC(NDS)-0833, 2021). A site's number counts its element's sites in the structure's order."], "caution": "Some of these results are doubtful; see the notes after them.", "structure": {"cell": {"a": 5.162, "b": 5.158, "c": 10.306}, "sites": [["Nb", "2m", 0, 0.2506, 0], ["Nb", "2n", 0, 0.251, 0.5], ["Nb", "2s", 0.5, 0, 0.1235], ["Nb", "2s", 0.5, 0, 0.3733], ["Nb", "4x", 0.2495, 0.5, 0.2499], ["Zn", "1f", 0.5, 0.5, 0], ["Zn", "2q", 0, 0, 0.2507], ["Al", "1h", 0.5, 0.5, 0.5]], "relaxed_in": "r²SCAN", "starting_structure": "a calculated one from the Alexandria database"}, "values": {"sites": {"Nb1": {"Vzz_1e21_V_per_m2": 13.6, "asymmetry": 0.08, "isotope": "93Nb", "quadrupole_coupling_size_MHz": 106, "highest_NQR_line_MHz": 17.6}, "Nb2": {"Vzz_1e21_V_per_m2": 14.4, "asymmetry": 0.05, "isotope": "93Nb", "quadrupole_coupling_size_MHz": 111, "highest_NQR_line_MHz": 18.5}, "Nb3": {"Vzz_1e21_V_per_m2": 14.9, "asymmetry": 0.04, "isotope": "93Nb", "quadrupole_coupling_size_MHz": 116, "highest_NQR_line_MHz": 19.3}, "Nb4": {"Vzz_1e21_V_per_m2": 13.4, "asymmetry": 0.18, "isotope": "93Nb", "quadrupole_coupling_size_MHz": 104, "highest_NQR_line_MHz": 17.3}, "Nb5": {"Vzz_1e21_V_per_m2": 13.7, "asymmetry": 0.05, "isotope": "93Nb", "quadrupole_coupling_size_MHz": 106, "highest_NQR_line_MHz": 17.7}, "Zn1": {"Vzz_1e21_V_per_m2": 0.3, "asymmetry": 0.38, "isotope": "67Zn", "quadrupole_coupling_size_MHz": 0.898, "highest_NQR_line_MHz": 0.262}, "Zn2": {"Vzz_1e21_V_per_m2": 0.08, "asymmetry": 0.23, "isotope": "67Zn", "quadrupole_coupling_size_MHz": 0.227, "highest_NQR_line_MHz": 0.067}, "Al": {"Vzz_1e21_V_per_m2": -0.09, "asymmetry": 0.3, "Vzz_axis": "along c", "isotope": "27Al", "quadrupole_coupling_size_MHz": 0.308, "highest_NQR_line_MHz": 0.091}}}, "ground_state": {"method": "r²SCAN", "program": "dft", "energy_above_hull_meV_per_atom": 64, "magnetic_order": "none"}, "notes_on_the_results": {"notes": ["At Al, a coarser mesh of k-points changes the gradient by 7%.", "By Löwdin's projections, Al's p orbital along the axis of Vzz holds 0.83 electrons, and the two across it 0.82 each on average. These counts move charge from anions to cations, so they compare only between sites with like neighbours, and to about 0.03 electron. In our tests an imbalance of under 0.2 electron followed the gradient poorly.", "At Nb1, Nb2, Nb3, Nb4, Nb5, Zn1 and Zn2, a coarser mesh of k-points may change the gradient by up to a quarter, or by 0.04 × 10²¹ V/m² where it is small."]}, "run_times": {"this_property": ["r²SCAN single point with electric field gradients, 2 runs (16 atoms): 11 s (320 k-points) and 45 s (648 k-points) on 16 vCPUs.", "r²SCAN single point (16 atoms, 320 k-points): 18 s on 16 vCPUs (AMD EPYC).", "Together these used 20 vCPU-minutes."]}}